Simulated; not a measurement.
{"formula": "Gd6TeO12", "space_group": "R-3", "property": "relaxed structure and formation energy", "method": {"name": "r²SCAN", "program": "dft", "known_error": "On oxides and halides in our tests, it missed measured formation enthalpies by 0.07 eV per atom and volumes by 1% on average. Its competing phases and elements may have used any of our builds. Put on one zero, their energies agreed within 0.13 meV per atom in nine of ten, but about one magnetic run in fifty ended in another state."}, "notes": ["A learned potential took the relaxation's first steps, and DFT finished it. No distortion of lower symmetry was looked for, except any that an order of spins or orbitals brings, so the crystal may be unstable against one.", "The values with spin–orbit coupling rest on a further run, with no atom moved and the spins started along c. All the others leave it out.", "The hull is built from a list of measured and predicted phases of these elements, in the same method. Most of those were relaxed by a learned potential and then loosely by DFT, which in a few left the potential's cell as it was.", "A label such as O1 counts that element's sites, in the structure's order.", "Our list of phases has no other structure of this formula, so none was compared.", "The gap in r²SCAN is typically 20 to 30% too narrow, by our tests.", "r²SCAN can choose the wrong magnetic order, or give one to a crystal that really has none."], "structure": {"cell": {"a": 9.925, "c": 9.481}, "sites": [["Gd", "18f", 0.0433, 0.2541, 0.6449], ["Te", "3a", 0, 0, 0], ["O", "18f", 0.0337, 0.2249, 0.4021], ["O", "18f", 0.0414, 0.183, 0.89]], "relaxed_in": "r²SCAN", "before_relaxation": {"source": "a guess, made by putting other elements into another crystal's structure, and relaxing or resizing it with learned potentials", "space_group": "R-3", "cell": {"a": 9.922, "c": 9.476}, "sites": [["Gd", "18f", 0.0431, 0.2537, 0.6452], ["Te", "3a", 0, 0, 0], ["O", "18f", 0.0337, 0.2247, 0.402], ["O", "18f", 0.0404, 0.1824, 0.8901]]}}, "values": {"formation_energy_eV_per_atom": -3.289, "energy_above_hull_meV_per_atom": 0, "cohesive_energy_eV_per_atom": 6.47, "band_gap_eV": 3.32, "gap_is_direct": false, "least_direct_gap_eV": 3.42, "density_g_per_cm3": 7.78, "volume_Å3_per_atom": 14.19, "magnetic_order": "antiferromagnetic", "kind_of_order_is_decided_in_this_method": true, "net_moment_μB_per_formula_unit": 0.0, "formation_energy_with_spin_orbit_eV_per_atom": -3.285, "band_gap_with_spin_orbit_eV": 3.31, "dimensions_of_bonding": 3, "is_polar": false, "nearest_neighbours_Å": {"Te–O": 1.95, "Gd–O": 2.23}, "neighbours": {"Gd": "7 O at 2.23 to 2.69 Å", "Te": "6 O at 1.95 Å [TeO₆ octahedron, angles 86 to 94°]", "O1": "4 Gd at 2.23 to 2.32 Å", "O2": "1 Te at 1.95 Å and 3 Gd (1 at 2.43, 1 at 2.49 and 1 at 2.69 Å)"}, "shortest_distances_of_other_pairs_Å": {"Gd–Gd": 3.61}, "lowest_mixture_of_other_formulas": [{"formula": "Gd2O3", "space_group": "Ia-3", "share_of_atoms": 0.526, "formation_energy_eV_per_atom": -3.722, "structure_is_from": "the Materials Project"}, {"formula": "Gd2TeO6", "space_group": "P2_12_12_1", "share_of_atoms": 0.474, "formation_energy_eV_per_atom": -2.719, "structure_is_from": "the Materials Project"}], "energy_above_that_mixture_meV_per_atom": -42}, "notes_on_the_results": {"notes": ["Through its 7 O, Gd shares edges with 8 Gd and 1 Te, and corners with 2 Gd and 1 Te. Through its 6 O, Te shares edges with 6 Gd, and corners with 6 Gd.", "The formation energy is relative to ferromagnetic hcp Gd, trigonal Te and O₂ molecules.", "The relaxed crystal is itself among the listed phases, one built by analogy with a form of Y₆TeO₁₂.", "The band gap is indirect, from a point near k = (0.41, −0.34, 0.31) to Γ. The least direct gap lies at a point near k = (0, 0, 0.1). Here k is in the reciprocal axes of the conventional cell."]}, "run_times": {"relaxation_and_ground_state": ["The learned potential PET-OMat, first guess at the structure, which DFT may not use (19 atoms): 13 s on 4 vCPUs (Intel Xeon).", "r²SCAN single point, 4 runs (19 atoms, spin-polarised): from 13 s (54 k-points, light settings) to 35 s (54 k-points) on 4 vCPUs, summing to 1.7 min.", "r²SCAN single point, 15 runs (spin-polarised): from 8 s (38 atoms, 3×3×3 k-mesh, light settings) to 71 s (19 atoms, 160 k-points) on 16 vCPUs, summing to 5.7 min.", "r²SCAN relaxation (19 atoms, 54 k-points, spin-polarised, 6 steps): 19 s on 16 vCPUs (Intel Xeon).", "r²SCAN single point with band energies, 3 runs (19 atoms, 160 k-points, spin-polarised): from 25 s (bands at 15 k-points) to 65 s (bands at 63 k-points) on 16 vCPUs (Intel Xeon), summing to 2.2 min.", "r²SCAN single point with band energies (19 atoms, 3×3×3 k-mesh, bands at 12 k-points, spin-polarised): 36 s on 4 vCPUs (Intel Xeon).", "r²SCAN+SOC single point with band energies (19 atoms, 3×3×3 k-mesh, bands at 12 k-points): 39 s on 16 vCPUs (Intel Xeon).", "Together these used 2.5 vCPU-hours."]}}